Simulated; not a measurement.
{"formula": "LaCu3Zn2", "space_group": "P6/mmm", "property": "Bader charges", "method": {"name": "r²SCAN, with Bader's analysis of the density", "program": "our DFT code", "known_error": "In our tests on over 100 crystals, our DFT code's and VASP's mean charges of an element differed by 0.01 e in the median, and by about 0.3 e at most, in perchlorates, where our DFT code's match a calculation with all the electrons."}, "notes": ["A Bader charge is not an oxidation state: in a salt it's usually smaller, and in an alloy it also counts how the atoms share the space.", "Our own script averages the atoms' charges, and gives any maximum of the density on a bond between two like atoms of a non-metal or metalloid to those atoms.", "Electrons between the atoms, as in an electride, count as an atom's unless the density has a maximum there."], "caution": "The crystal's structure or ground state is in some doubt; see the notes after the results.", "values": {"mean_charges_e": {"La": 1.43, "Cu": -0.4, "Zn": -0.12}, "mean_basin_volumes_Å3": {"La": 22.0, "Cu": 15.9, "Zn": 14.6}}, "structure": {"cell": {"a": 5.335, "c": 4.012}, "sites": [["La", "1a", 0, 0, 0], ["Cu", "3g", 0.5, 0, 0.5], ["Zn", "2c", "1/3", "2/3", 0]], "relaxed_in": "r²SCAN", "starting_structure": "a calculated one from the Alexandria database"}, "ground_state": {"method": "r²SCAN", "program": "our DFT code", "energy_above_hull_meV_per_atom": 34, "magnetic_order": "none"}, "notes_on_the_results": {"notes": ["The remaining notes are on the crystal's structure and ground state.", "Another structure of this formula, one built by analogy with a form of LaCu₃Al₂, in space group Cmmm, lies 34 meV per atom below the crystal."]}, "run_times": {"this_property": ["Our DFT code, r²SCAN single point with Bader charges (6 atoms, 1,200 k-points): 28 s on 4 vCPUs (Intel Xeon)."]}}